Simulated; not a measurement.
{"formula": "EuCu", "space_group": "Pnma", "property": "magnetic ordering temperature, exchange couplings and magnons", "method": {"name": "r²SCAN+U (U = 5.4 eV on Eu) linear response, with a classical Monte Carlo", "program": "The DFT code and UppASD 6.0.2"}, "notes": ["These values belong to the calculated collinear order, which may well not be the real one, and another order would have others.", "The spins are turned slightly, with all the electrons free to relax, and the energy is mapped on E = −Σ J e·e over pairs of unit vectors, so a positive J favours parallel spins.", "The model leaves out anisotropy, which can hold a collinear order against a small gain.", "The Curie–Weiss temperature is much rougher than an ordering temperature, and can have the wrong sign where couplings compete.", "A coupling's neighbours are the number of such pairs that an atom of its first site has, on average.", "The remaining notes are on the crystal's structure and ground state.", "r²SCAN puts Eu's filled 4f levels too high, which narrows the gap of a compound of divalent Eu or closes it, and its volume can be 5% too small.", "r²SCAN can choose the wrong magnetic order in a metal."], "caution": "Some of these results are doubtful; see the notes after them.", "structure": {"cell": {"a": 7.844, "b": 4.307, "c": 5.871}, "sites": [["Eu", "4c", 0.1783, 0.25, 0.1222], ["Cu", "4c", 0.0293, 0.25, 0.5995]], "relaxed_in": "r²SCAN", "starting_structure": "a calculated one from the Materials Project"}, "values": {"curie_temperature_K": null, "mean_field_temperature_K": null, "curie_weiss_temperature_K": 132, "model_keeps_the_order": false, "magnon_bandwidth_meV": null, "mean_spins_with_what_they_induce_μB": {"Eu": 7.38}, "chief_couplings": [{"pair": "Eu–Eu", "distance_Å": 3.81, "neighbours": 2, "J_meV": 6.82}, {"pair": "Eu–Eu", "distance_Å": 3.81, "neighbours": 4, "J_meV": 3.33}, {"pair": "Eu–Eu", "distance_Å": 4.2, "neighbours": 2, "J_meV": 1.32}, {"pair": "Eu–Eu", "distance_Å": 4.31, "neighbours": 2, "J_meV": 2.35}, {"pair": "Eu–Eu", "distance_Å": 5.67, "neighbours": 2, "J_meV": 2.86}, {"pair": "Eu–Eu", "distance_Å": 5.67, "neighbours": 2, "J_meV": 2.04}, {"pair": "Eu–Eu", "distance_Å": 5.87, "neighbours": 2, "J_meV": -0.86}, {"pair": "Eu–Eu", "distance_Å": 5.87, "neighbours": 2, "J_meV": -0.35}, {"pair": "Eu–Eu", "distance_Å": 7.19, "neighbours": 2, "J_meV": -0.59}, {"pair": "Eu–Eu", "distance_Å": 7.19, "neighbours": 4, "J_meV": -0.21}, {"pair": "Eu–Eu", "distance_Å": 8.11, "neighbours": 2, "J_meV": -0.7}]}, "ground_state": {"method": "r²SCAN", "program": "dft", "energy_above_hull_meV_per_atom": 0, "magnetic_order": "ferromagnetic"}, "notes_on_the_results": {"notes": ["Europium's couplings are weak, so they can be sensitive to the PAW data, to the U, and to the orbitals on which that acts, which here are orthogonalised pseudo-atomic ones.", "In this calculation it is a metal.", "All of one atom's couplings add up to: Eu +34.2 meV. The model fades them out between 12 and 24 Å, and each sum is of the faded ones, though the chief couplings are given whole.", "Cooled in UppASD, the model ends in a spiral with a period of about 24 Å, 0.88 meV per spin below this order. That gain is 4.9% of the cooled state's energy. In that state the Eu–Eu pairs at 3.81 Å that are parallel in this order have a mean cosine of +0.84, and the Eu–Eu pairs at 4.31 Å that are parallel in this order have a mean cosine of +0.42.", "In a classical Monte Carlo (UppASD) the cooled state orders at 98 K, against 139 K in mean field. Since that state isn't the collinear order that was calculated, neither of its temperatures is given as a value. Couplings from small turns may not hold so far from the calculated order, so they suggest only that turning some spins would lower it.", "The response is on a k-mesh of 500 points, with a smearing of 0.1 eV.", "A metal's distant couplings converge slowly. In our test on 142 metals of up to 16 atoms, by the force theorem, a k-mesh 1.5 times as fine, with the couplings faded out by 36 Å, changed the mean-field temperature by a median 1%. It changed those stiffnesses and magnon speeds that we would give as values by a median 3%, and one in ten by over 14%, and it reversed the order's stability against small turns in 9 of the metals."]}, "run_times": {"this_property": ["r²SCAN+U single point (8 atoms, 80 k-points, spin-polarised, light settings): 18 s on 4 vCPUs (AMD EPYC).", "r²SCAN+U single point with exchange couplings (8 atoms, 500 k-points, spin-polarised): 21 min on 16 vCPUs (Intel Xeon).", "UppASD, classical Heisenberg Monte Carlo temperature scan with the model's ground state (4 spins and 2,352 couplings per cell, supercells of some thousands of spins): 4.9 min on 4 vCPUs (AMD EPYC).", "Together these used 6.0 vCPU-hours."]}}